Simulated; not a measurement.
{"formula": "BeTe", "space_group": "F-43m", "property": "the band gap in LAK, TASK, mTASK or HLE17, semilocal stand-ins for a hybrid", "method": {"name": "a meta-GGA made for gaps, starting from the crystal as relaxed in r²SCAN", "program": "VASP 6.6.1", "settings": {"functional": "HLE17"}, "run_in": "HLE17", "in_general": "Each meta-GGA is self-consistent on the ground state's structure and magnetic order, without spin–orbit coupling. In our tests against measured gaps, mean errors for s–p semiconductors and wide-gap insulators were: TASK +0.1 and −0.5 eV, mTASK +0.4 and +0.5, LAK −0.2 and −2.4, HLE17 −0.3 and −1.7, and r²SCAN −0.6 and −2.5. All were low for oxides with empty d shells, and TASK averaged −0.7 in oxides and fluorides. VASP gives the levels, and our own scripts find the band edges. Any check in GPAW calls Libxc through a wrapper of our own for LAK and HLE17, and makes some of its PAW files afresh.", "caveats": ["HLE17's authors scaled its exchange and correlation empirically, partly to match semiconductors' measured band gaps, and this crystal may have been among those used."]}, "values": {"band_gap_in_HLE17_in_eV": 3.23, "excess_of_the_least_direct_gap_over_the_band_gap_in_HLE17_in_eV": 1.16}, "structure": {"cell": {"a": 5.658}, "sites": [["Be", "4a", 0, 0, 0], ["Te", "4c", 0.25, 0.25, 0.25]], "relaxed_in": "r²SCAN", "starting_structure": "a calculated one from the Materials Project"}, "notes_on_the_results": {"notes": ["Band gap in HLE17, by VASP, on the structure that r²SCAN gave: 3.23 eV, indirect, from Γ to a point near k = (0.87, 0, 0). The least direct gap is 4.39 eV, at Γ. Here k is in the reciprocal axes of the conventional cell.", "Band gap in r²SCAN itself, by our DFT code in the ground state: 2.37 eV, indirect, from Γ to X."]}, "run_times": {"this_calculation": ["VASP, HLE17 ground state and band-edge search (2 atoms, 6×6×6 k-mesh): 24 s on 16 vCPUs (AMD EPYC)."]}}